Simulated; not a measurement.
{"formula": "GaN", "space_group": "P6_3mc", "property": "relaxed structure and ground state", "method": {"name": "r²SCAN", "program": "ABINIT 10.8.3", "in_general": "The crystal is relaxed with density functional theory in ABINIT, a plane-wave PAW code, using r²SCAN, a meta-GGA functional, with spin. DFT starts from a learned potential's guess (PET-MAD or PET-OMat) where that lies near the starting structure, and from the starting structure too where the guess goes far. A few collinear magnetic orders are tried wherever a moment survives, and the relaxation keeps the starting symmetry unless such an order lowers it. All this is at 0 K, for perfectly ordered crystals, without zero-point energy, spin–orbit coupling, a Hubbard U or long-range dispersion forces. ABINIT's PAW files are the JTH set, which was made with PBE.", "caveats": ["With this program's PAW files, the formation energies of some oxides, nitrides and fluorides lay 0.04 to 0.07 eV per atom from another program's in tests."]}, "structure": {"cell": {"a": 3.182, "c": 5.183}, "sites": [["Ga", "2b", "1/3", "2/3", 0], ["N", "2b", "1/3", "2/3", 0.3767]], "relaxed_in": "r²SCAN", "starting_structure": "a calculated one from the Materials Project", "before_relaxation": {"space_group": "P6_3mc", "cell": {"a": 3.189, "c": 5.192}, "sites": [["Ga", "2b", "1/3", "2/3", 0], ["N", "2b", "1/3", "2/3", 0.3768]]}}, "values": {"volume_Å3_per_atom": 11.36, "density_g_per_cm3": 6.12, "formation_energy_eV_per_atom": -0.638, "band_gap_eV": 2.37, "least_direct_gap_eV": 2.37, "magnetic_order": "none"}, "notes_on_the_results": {"notes": ["Relaxed GaN: space group P6_3mc, 4 atoms in the primitive cell, 11.36 Å³ per atom, 6.12 g/cm³", "Neighbours: Ga has 4 N at 1.95 Å [GaN₄ tetrahedron]. N has 4 Ga at 1.95 Å. The shortest Ga–Ga distance is 3.18 Å.", "Formation energy: −0.638 eV per atom, from α-Ga (space group Cmce) and N₂ molecules.", "Magnetism: no moments survive from a start with parallel spins.", "Band gap (r²SCAN): 2.37 eV, direct, at Γ."]}, "run_times": {"this_calculation": ["ABINIT, r²SCAN single point, 2 runs (4 atoms): 40 s (600 k-points) and 42 s (144 k-points, spin-polarised, light settings) on 16 vCPUs.", "The learned potential PET-OMat, finite-difference Hessian to precondition DFT's relaxation (4 atoms): 7 s on 4 vCPUs (Intel Xeon).", "ABINIT, r²SCAN relaxation (4 atoms, 144 k-points, 2 steps): 65 s on 16 vCPUs (Intel Xeon).", "ABINIT, r²SCAN single point with band energies (4 atoms, 245 k-points, bands at 128 k-points): 33 s on 16 vCPUs (AMD EPYC).", "Together these used 48 vCPU-minutes."]}}